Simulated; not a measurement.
{"formula": "KNdS2", "space_group": "R-3m", "property": "point defect", "of": {"defect": "Ba on K's site"}, "method": {"name": "r²SCAN+rVV10 supercell at one k-point, searched from several starting structures in PBEsol, corrected for its size, and set against HSE06's band edges", "program": "VASP 6.6.1, with our DFT code for the band edges and the permittivity, and pydefect 0.10.1 for the correction"}, "notes": ["Charges from +1 to −1 were calculated, in a supercell of 48 atoms whose images lie 11.3 Å apart. There, at one mean-value k-point, away from Γ, VASP relaxed nine defect structures with PBEsol, and then, with r²SCAN+rVV10, the best at each charge that the defect held. A relaxation stops, often at its first step in the second functional, once it is predicted to gain under 4 meV more in the first or 8 meV in the second, and that gain is counted. One that runs out of steps may have up to 50 meV left. The size correction (after Kumagai and Oba) uses a static permittivity of 7.2 to 14.5 by axis.", "The remaining notes are on the crystal's structure and ground state.", "Nd is calculated as trivalent, with its 4f electrons held in the core, so their moment and levels are left out. Its PAW file is pslibrary's, regenerated with an added f projector that was set by agreement with VASP.", "The gap in r²SCAN+rVV10 is usually too narrow, but the 4f levels that are left out, above all Pr's and Tb's, can really lie inside a wide gap, and make the real one narrower still."], "caution": "Some of these results are doubtful; see the notes after them.", "values": {"host_band_gap_eV": 3.13, "stable_charges": [1, 0], "transition_levels": [{"charges": "+1/0", "above_valence_band_eV": 3.07, "below_conduction_band_eV": 0.06, "kind": "shallow donor"}], "formation_energy_with_fermi_level_at_valence_band_top_eV": {"+1": -2.6, "0": 0.47}, "formation_energy_with_fermi_level_in_mid_gap_eV": -1.04, "growth_for_these_energies": {"favours_the_defect": "most", "chemical_potentials_from_elements_at_0_K_eV": {"Ba": -0.99, "K": 0.0}, "in_equilibrium_with": ["solid BaS from the Materials Project", "solid NdS from the Materials Project"]}}, "structure": {"cell": {"a": 4.17, "c": 21.857}, "sites": [["K", "3a", 0, 0, 0], ["Nd", "3b", 0, 0, 0.5], ["S", "6c", 0, 0, 0.237]], "relaxed_in": "r²SCAN+rVV10", "starting_structure": "a measured one from the Crystallography Open Database"}, "ground_state": {"method": "r²SCAN+rVV10", "program": "our DFT code", "energy_above_hull_meV_per_atom": 0, "magnetic_order_without_4f_moments": "none"}, "notes_on_the_results": {"notes": ["Aligned by the mean electrostatic potential, HSE06's valence-band top lies 0.37 eV below r²SCAN+rVV10's, and its conduction-band bottom 0.21 eV above r²SCAN+rVV10's, whose gap is 2.55 eV with the supercell's settings. The 4f electrons of Nd are held in the core, so any band edge, level or trapping that they would bring is left out. Unless it is said below, a deep level stays put while those edges move, so its depth changes by that edge's shift.", "The level (+1/0) is shallow: no deeper state of its electron was found by a search that began in PBEsol, and a hydrogen-like model with a calculated band mass of 0.55 free-electron masses binds it by roughly 0.057 eV.", "At a charge of +1, it has 6 S at 3.17 Å, where K had 6 S at 3.20 Å.", "At a charge of −1 the extra electrons spread widely from each of the search's usual starting structures that settled in PBEsol, whose conduction band lies too low. So three distorted starting structures were relaxed again at a k-point where that band lies 0.34 eV higher. None gave a settled structure with those electrons localised in the gap. A DX centre isn't ruled out.", "With the Fermi level less than 2.60 eV above the valence-band top its energy is below zero, so it would form until it had pushed the Fermi level back.", "Only the nearest neighbours are listed, so longer bonds may be left out. HSE06 often makes so wide a gap too narrow, by a few tenths of an eV or, in the widest, by over 2 eV, so levels may lie further from one edge or both than is given, and one just inside the true gap may be missed. The edges' error also passes into the formation energies of charged states, and of those with a shallow or localised carrier.", "The remaining notes are on the crystal's structure and ground state.", "Learned potentials relaxed some other structures of this formula and put them higher, and DFT didn't calculate them, so one may still be lower."], "on_the_method": {"known_error": "Twenty donors' levels were 0.15 eV from measured ones on average, but the seven deeper than 0.1 eV were 0.4 off and the worst 1.4; formation energies were 0.5 eV off for Schottky and Frenkel pairs, nearly all in halides, and a like calculation of neutral oxygen vacancies was 0.8 eV off."}}, "run_times": {"this_property": ["Our DFT code, r²SCAN single point, 2 runs (4 atoms): 9 s (108 k-points) and 13 s (392 k-points) on 4 vCPUs (Intel Xeon).", "Our DFT code, r²SCAN single point with band energies, 3 runs (4 atoms): from 6 s (108 k-points, bands at 8 k-points) to 12 s (196 k-points, bands at 4 k-points) on 4 vCPUs (Intel Xeon), summing to 28 s.", "Our DFT code, HSE06 single point (4 atoms, 108 k-points): 22 s on 16 vCPUs (Intel Xeon).", "Our DFT code, r²SCAN DFPT Γ-point phonons, permittivity and Born charges with their ground state (4 atoms, 108 k-points, 144-point k-mesh for the field's response in a reduced basis, 400-point k-mesh for the sum of the electric susceptibility): 4.4 min on 4 vCPUs (Intel Xeon).", "pydefect, finite-size charge corrections, 8 runs: 2 to 3 s each on 4 vCPUs (Intel Xeon), summing to 22 s.", "Its runs, timed or not, include those on the perfect crystal, and any on an element, but not those behind its hull of competing phases."]}}